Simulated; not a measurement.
{"formula": "LaV2O6(IO3)", "space_group": "Pbcm", "property": "point defect", "of": {"defect": "Cl on O's site", "site": ["O", "4d", 0.4773, 0.9953, 0.25]}, "method": {"name": "r²SCAN supercell at one k-point, searched from several starting structures in PBEsol, corrected for its size, and set against HSE06's band edges", "program": "VASP 6.6.1, with our DFT code for the band edges and the permittivity, and pydefect 0.10.1 for the correction"}, "notes": ["Only the nearest neighbours are listed, so longer bonds may be left out. In such a compound of V, HSE06's gap may be too wide as well as too narrow, and the levels' depths err with it. The edges' error also passes into the formation energies of charged states, and of those with a shallow or localised carrier.", "The remaining notes are on the crystal's structure and ground state.", "In our tests on thirteen oxides of pentavalent V, the gap in r²SCAN was from 13% narrower than the measured one to 30% wider, and more often wider."], "caution": "Some of these results are doubtful; see the notes after them.", "structure": {"cell": {"a": 7.105, "b": 14.63, "c": 7.285}, "sites": [["La", "4d", 0.1521, 0.0485, 0.25], ["V", "4c", 0.4726, 0.25, 0], ["V", "4d", 0.1789, 0.7711, 0.25], ["I", "4d", 0.2961, 0.4421, 0.25], ["O", "4c", 0.7442, 0.25, 0], ["O", "4d", 0.0095, 0.6951, 0.25], ["O", "4d", 0.0833, 0.8735, 0.25], ["O", "4d", 0.4619, 0.7768, 0.25], ["O", "4d", 0.4773, 0.9953, 0.25], ["O", "8e", 0.1761, 0.5082, 0.0718], ["O", "8e", 0.3404, 0.1591, 0.0416]], "relaxed_in": "r²SCAN", "starting_structure": "a measured one from the Crystallography Open Database"}, "values": {"host_band_gap_eV": 3.95, "stable_charges": [1], "further_charges_may_be_stable": true, "transition_levels": [], "formation_energy_with_fermi_level_at_valence_band_top_eV": {"+1": 0.33}, "formation_energy_with_fermi_level_in_mid_gap_eV": 2.3, "growth_for_these_energies": {"chemical_potentials_from_elements_at_0_K_eV": {"Cl": -1.2, "O": 0.0}, "in_equilibrium_with": ["Cl₂ gas at 1000 K and 1 bar", "solid LaVO₄ from the Materials Project", "solid V₂O₅ from our own calculations"]}}, "ground_state": {"method": "r²SCAN", "program": "our DFT code", "energy_above_hull_meV_per_atom": 0, "magnetic_order": "none"}, "notes_on_the_results": {"notes": ["Charges from +1 to −3 were calculated, in a supercell of 104 atoms whose images lie 10.2 Å apart. There, at one mean-value k-point, away from Γ, VASP relaxed 21 defect structures with PBEsol, and then, with r²SCAN, the best at each charge that the defect held. A relaxation stops, often at its first step in the second functional, once it is predicted to gain under 4 meV more in the first or 8 meV in the second, and that gain is counted. One that runs out of steps may have up to 50 meV left. The size correction (after Kumagai and Oba) uses a static permittivity of 12 to 22 by axis. Of three sites it is on the one that is lowest at a charge of +1, by 0.52 and 1.67 eV in PBEsol. Its other charges were started only there, and on another site its levels may differ. Of the seven sites that O has, only three were calculated.", "Aligned by the mean electrostatic potential, HSE06's valence-band top lies 0.61 eV below r²SCAN's, and its conduction-band bottom 0.55 eV above r²SCAN's, whose gap is 2.80 eV with the supercell's settings. These values leave out spin–orbit coupling, which hardly changes the ground state's gap. Unless it is said below, a deep level stays put while those edges move, so its depth changes by that edge's shift.", "At a charge of −2 the electron has a wide orbital made of the band's own states, so that electron's energy is counted from the conduction-band bottom, and moves with it from r²SCAN to HSE06.", "At a charge of +1, it has 1 I at 2.38 Å and 1 La at 2.84 Å, where O had 1 I at 1.79 Å and 1 La at 2.44 Å, and one I atom has moved 0.7 Å away from the defect's site. At a charge of −1, it has 1 La at 2.79 Å, 6 O at 2.84 to 3.25 Å, 1 I at 3.01 Å and 3 V at 3.10 to 3.35 Å, where O had 1 I at 1.79 Å, 1 La at 2.44 Å and 4 O at 2.79 to 3.00 Å, and lies 1.3 Å off the site. At a charge of −2, with one unpaired electron and 64% of the atoms' spin on four V, it has 1 V at 2.61 Å, 6 O at 2.73 to 3.17 Å, 1 La at 2.96 Å and 2 I at 3.13 Å, where O had 1 I at 1.79 Å, 1 La at 2.44 Å and 3 O at 2.79 to 3.17 Å, and lies 1.8 Å off the site, and one O atom has moved 0.9 Å away from the defect's site.", "By these energies the crystal can't form from I₂ and O₂ at 1000 K and 1 bar (−1.06 eV for I and −1.10 eV for O), so the growth that needs the least of those gases is taken, whether or not it is the best.", "The following capture's numbers are only for information, and aren't settled, since the energy of one of its two charges isn't. At a charge of −1 the defect can capture a hole from the valence-band top, which frees 2.98 eV. The atoms then move, by 4.9 amu^½ Å in mass-weighted distance, and give 0.83 eV to phonons, so the emission peaks at 2.15 eV. Of that relaxation, 0.24 eV is the correction for the cell's size, mostly for the ions' polarisation beyond it. The motion and its forces are only those within the cell. By the forces that set off that motion, the phonons' mean energy is 50 meV, and so the Huang–Rhys factor is 17. That makes the band 0.48 eV wide at half its height in the cold, and 0.56 eV at 300 K. The two states' parabolas cross 1.4 eV up, which is the classical barrier to capture without light. Any error in HSE06's gap passes into these energies. This capture is at the level (0/−1), 2.98 eV above the valence-band top and 0.98 eV below the conduction-band bottom. That isn't among the levels above, since the state at a charge of 0 misses being stable by 0.00 eV where it comes nearest. In that state, with one unpaired electron and 69% of the atoms' spin on one I and one Cl, it has 1 I at 2.65 Å, 1 La at 2.77 Å and 4 O at 2.84 to 2.98 Å, where O had 1 I at 1.79 Å, 1 La at 2.44 Å and 4 O at 2.79 to 3.00 Å, and lies 0.9 Å off the site.", "A charge more negative than −1 would be unusual for this defect, and isn't counted. Its last electrons may be trapped on the host's atoms beside it. At a charge of −1, but for the move of the conduction-band bottom to HSE06's, electrons are bound hardly more deeply than in the perfect crystal, if at all, and may lie on the host. So that charge isn't counted. Whether a charge more negative than +1 is stable isn't known, since that turns on an energy that this method can't give.", "These numbers aren't settled, and are only for information. With the Fermi level at the valence-band top, the formation energy came out at 3.31 eV at a charge of 0, 6.29 eV at −1, 9.94 eV at −2 and 14.17 eV at −3. Counted from the valence-band top, the runs put the level (+1/−1) at 2.98 eV and the level (−1/−2) at 3.65 eV.", "The supercell's shape and volume were held, and the strain around this Cl reaches its images, so the formation energies may be too high or too low."], "on_the_method": {"known_error": "Twenty donors' levels were 0.15 eV from measured ones on average, but the seven deeper than 0.1 eV were 0.4 off and the worst 1.4; formation energies were 0.5 eV off for Schottky and Frenkel pairs, nearly all in halides, and a like calculation of neutral oxygen vacancies was 0.8 eV off."}}, "run_times": {"this_property": ["Our DFT code, r²SCAN single point (52 atoms, 18 k-points): 28 s on 4 vCPUs (AMD EPYC).", "Our DFT code, HSE06 single point with band energies (52 atoms, 18 k-points, bands at 1 k-point): 7.7 min on 32 vCPUs (AMD EPYC).", "Our DFT code, r²SCAN single point with band energies (52 atoms, 24 k-points, bands at 4 k-points): 16 s on 16 vCPUs (AMD EPYC).", "Our DFT code, r²SCAN DFPT Γ-point phonons, permittivity and Born charges with their ground state (52 atoms, 24 k-points, further k-points of its own for the field's response): 6.4 min on 16 vCPUs (AMD EPYC).", "pydefect, finite-size charge corrections, 23 runs: 2 to 4 s each on 4 vCPUs, summing to 62 s.", "Its runs, timed or not, include those on the perfect crystal, and any on an element, but not those behind its hull of competing phases."]}}